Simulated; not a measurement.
{"series": "The ions of WCl5L (L neutral), in the gas", "what_changes": "the ligand L", "about": "These values are gathered from the members' own records, and the series may have further members that aren't given here. A pair of members is compared in the methods that have both. The methods disagree on it if two put it in opposite orders, each by more than any stated margin, and it's otherwise too close to tell if one is within that margin. Signs are counted likewise. A percentage is null where the mean size is within the margin. Agreement between methods doesn't show that they're right.", "quantities": [{"quantity": "the vertical ionisation energy, in eV", "methods_and_checks": ["Single points in PySCF, in a triple-zeta basis with diffuse functions (quadruple zeta for CCSD(T)), on ωB97X-D3(BJ) structures, with a shared spin–orbit shift and, unless the value is vertical, zero-point energy. A member may never have been made. The check that follows covers only the members that are marked as within it. On 24 measured vertical ionisation energies of transition metals' compounds (d⁰ and d¹⁰ halides and oxides, metallocenes and two carbonyls), ωB97M-V is off by a mean of 0.22 eV (2.3%), which passes the limit of 5% that was set beforehand, as do its trends."], "members": [{"member": "WCl5(C2H4) (L = C2H4, ethylene)", "note": "ωB97M-V lies 0.32 eV outside the other functionals' range for this value, so the main value is unsure. In smaller compounds of transition metals where it did so, CCSD(T) usually lay towards the others.", "ωB97M-V": 8.77, "PBE0-D3(BJ)": 8.45, "r²SCAN-D4": 8.2, "B2GP-PLYP-D3(BJ)": 8.23}, {"member": "WCl5(PMe3) (L = PMe3, trimethylphosphine)", "note": "ωB97M-V lies 0.34 eV outside the other functionals' range for this value, so the main value is unsure. In smaller compounds of transition metals where it did so, CCSD(T) usually lay towards the others.", "ωB97M-V": 8.18, "PBE0-D3(BJ)": 7.84, "r²SCAN-D4": 7.58, "B2GP-PLYP-D3(BJ)": 7.66}, {"member": "WCl5(AsH3) (L = AsH3, arsine)", "note": "ωB97M-V lies 0.33 eV outside the other functionals' range for this value, so the main value is unsure. In smaller compounds of transition metals where it did so, CCSD(T) usually lay towards the others.", "ωB97M-V": 8.56, "PBE0-D3(BJ)": 8.23, "r²SCAN-D4": 7.96, "B2GP-PLYP-D3(BJ)": 8.03}, {"member": "WCl5(NHMe2) (L = NHMe2, dimethylamine)", "note": "ωB97M-V lies 0.35 eV outside the other functionals' range for this value, so the main value is unsure. In smaller compounds of transition metals where it did so, CCSD(T) usually lay towards the others.", "ωB97M-V": 8.42, "PBE0-D3(BJ)": 8.07, "r²SCAN-D4": 7.79, "B2GP-PLYP-D3(BJ)": 7.86}, {"member": "WCl5(NMe3) (L = NMe3, trimethylamine)", "note": "ωB97M-V lies 0.36 eV outside the other functionals' range for this value, so the main value is unsure. In smaller compounds of transition metals where it did so, CCSD(T) usually lay towards the others.", "ωB97M-V": 8.37, "PBE0-D3(BJ)": 8.01, "r²SCAN-D4": 7.72, "B2GP-PLYP-D3(BJ)": 7.78}, {"member": "WCl5(py) (L = py, pyridine)", "note": "ωB97M-V lies 0.34 eV outside the other functionals' range for this value, so the main value is unsure. In smaller compounds of transition metals where it did so, CCSD(T) usually lay towards the others.", "ωB97M-V": 8.26, "PBE0-D3(BJ)": 7.92, "r²SCAN-D4": 7.64, "B2GP-PLYP-D3(BJ)": 7.7}, {"member": "WCl5(NCMe) (L = NCMe, acetonitrile)", "note": "ωB97M-V lies 0.33 eV outside the other functionals' range for this value, so the main value is unsure. In smaller compounds of transition metals where it did so, CCSD(T) usually lay towards the others.", "ωB97M-V": 8.23, "PBE0-D3(BJ)": 7.91, "r²SCAN-D4": 7.63, "B2GP-PLYP-D3(BJ)": 7.71}, {"member": "WCl5(OH2) (L = OH2, aqua)", "note": "ωB97M-V lies 0.33 eV outside the other functionals' range for this value, so the main value is unsure. In smaller compounds of transition metals where it did so, CCSD(T) usually lay towards the others.", "ωB97M-V": 8.69, "PBE0-D3(BJ)": 8.37, "r²SCAN-D4": 8.08, "B2GP-PLYP-D3(BJ)": 8.15}, {"member": "WCl5(OMe2) (L = OMe2, dimethyl ether)", "note": "ωB97M-V lies 0.35 eV outside the other functionals' range for this value, so the main value is unsure. In smaller compounds of transition metals where it did so, CCSD(T) usually lay towards the others.", "ωB97M-V": 8.47, "PBE0-D3(BJ)": 8.12, "r²SCAN-D4": 7.83, "B2GP-PLYP-D3(BJ)": 7.9}, {"member": "WCl5(thf) (L = thf, tetrahydrofuran)", "note": "ωB97M-V lies 0.36 eV outside the other functionals' range for this value, so the main value is unsure. In smaller compounds of transition metals where it did so, CCSD(T) usually lay towards the others.", "ωB97M-V": 8.3, "PBE0-D3(BJ)": 7.94, "r²SCAN-D4": 7.65, "B2GP-PLYP-D3(BJ)": 7.72}, {"member": "WCl5(SMe2) (L = SMe2, dimethyl sulfide)", "note": "ωB97M-V lies 0.35 eV outside the other functionals' range for this value, so the main value is unsure. In smaller compounds of transition metals where it did so, CCSD(T) usually lay towards the others.", "ωB97M-V": 8.41, "PBE0-D3(BJ)": 8.06, "r²SCAN-D4": 7.78, "B2GP-PLYP-D3(BJ)": 7.85}], "agreement": {"margin": 0.05, "all methods": {"on_each_member's_sign": {"agree": 11, "disagree": 0}, "on_each_pair's_order": {"agree": 45, "disagree": 0, "too_close_to_tell": 10}}, "PBE0-D3(BJ) against ωB97M-V": {"on_each_member's_sign": {"agree": 11, "disagree": 0}, "on_each_pair's_order": {"agree": 47, "disagree": 0, "too_close_to_tell": 8}, "mean_difference": -0.34, "mean_absolute_difference_as_percent_of_the_mean_size": 4.0, "mean_absolute_difference_in_changes_between_members_as_percent_of_their_mean_size": 8.2}, "r²SCAN-D4 against ωB97M-V": {"on_each_member's_sign": {"agree": 11, "disagree": 0}, "on_each_pair's_order": {"agree": 46, "disagree": 0, "too_close_to_tell": 9}, "mean_difference": -0.618, "mean_absolute_difference_as_percent_of_the_mean_size": 7.3, "mean_absolute_difference_in_changes_between_members_as_percent_of_their_mean_size": 13.2}, "B2GP-PLYP-D3(BJ) against ωB97M-V": {"on_each_member's_sign": {"agree": 11, "disagree": 0}, "on_each_pair's_order": {"agree": 45, "disagree": 0, "too_close_to_tell": 10}, "mean_difference": -0.552, "mean_absolute_difference_as_percent_of_the_mean_size": 6.6, "mean_absolute_difference_in_changes_between_members_as_percent_of_their_mean_size": 12.7}}}, {"quantity": "the adiabatic ionisation energy, in eV", "methods_and_checks": ["Single points in PySCF, in a triple-zeta basis with diffuse functions (quadruple zeta for CCSD(T)), on ωB97X-D3(BJ) structures, with a shared spin–orbit shift and, unless the value is vertical, zero-point energy. A member may never have been made. Each ion has the lowest form that any start reached. Other isomers weren't searched for, and may lie lower. The check that follows covers only the members that are marked as within it. On 23 measured adiabatic ionisation energies of transition metals' compounds (small oxides, carbonyls, Cp compounds and three monofluorides), ωB97M-V is off by a mean of 0.22 eV (2.9%), which passes the limit of 5% that was set beforehand, as do its trends."], "members": [{"member": "WCl5(C2H4) (L = C2H4, ethylene)", "note": "ωB97M-V lies 0.31 eV outside the other functionals' range for this value, so the main value is unsure. In smaller compounds of transition metals where it did so, CCSD(T) usually lay towards the others.", "ωB97M-V": 8.58, "PBE0-D3(BJ)": 8.27, "r²SCAN-D4": 8.09, "B2GP-PLYP-D3(BJ)": 8.11}, {"member": "WCl5(PMe3) (L = PMe3, trimethylphosphine)", "note": "ωB97M-V lies 0.32 eV outside the other functionals' range for this value, so the main value is unsure. In smaller compounds of transition metals where it did so, CCSD(T) usually lay towards the others.", "ωB97M-V": 7.98, "PBE0-D3(BJ)": 7.66, "r²SCAN-D4": 7.46, "B2GP-PLYP-D3(BJ)": 7.53}, {"member": "WCl5(AsH3) (L = AsH3, arsine)", "note": "ωB97M-V lies 0.31 eV outside the other functionals' range for this value, so the main value is unsure. In smaller compounds of transition metals where it did so, CCSD(T) usually lay towards the others.", "ωB97M-V": 8.32, "PBE0-D3(BJ)": 8.02, "r²SCAN-D4": 7.83, "B2GP-PLYP-D3(BJ)": 7.87}, {"member": "WCl5(NHMe2) (L = NHMe2, dimethylamine)", "note": "ωB97M-V lies 0.32 eV outside the other functionals' range for this value, so the main value is unsure. In smaller compounds of transition metals where it did so, CCSD(T) usually lay towards the others.", "ωB97M-V": 8.24, "PBE0-D3(BJ)": 7.92, "r²SCAN-D4": 7.7, "B2GP-PLYP-D3(BJ)": 7.76}, {"member": "WCl5(NMe3) (L = NMe3, trimethylamine)", "note": "ωB97M-V lies 0.33 eV outside the other functionals' range for this value, so the main value is unsure. In smaller compounds of transition metals where it did so, CCSD(T) usually lay towards the others.", "ωB97M-V": 8.19, "PBE0-D3(BJ)": 7.86, "r²SCAN-D4": 7.64, "B2GP-PLYP-D3(BJ)": 7.69}, {"member": "WCl5(py) (L = py, pyridine)", "note": "ωB97M-V lies 0.32 eV outside the other functionals' range for this value, so the main value is unsure. In smaller compounds of transition metals where it did so, CCSD(T) usually lay towards the others.", "ωB97M-V": 8.07, "PBE0-D3(BJ)": 7.75, "r²SCAN-D4": 7.54, "B2GP-PLYP-D3(BJ)": 7.59}, {"member": "WCl5(NCMe) (L = NCMe, acetonitrile)", "note": "ωB97M-V lies 0.30 eV outside the other functionals' range for this value, so the main value is unsure. In smaller compounds of transition metals where it did so, CCSD(T) usually lay towards the others.", "ωB97M-V": 8.03, "PBE0-D3(BJ)": 7.73, "r²SCAN-D4": 7.53, "B2GP-PLYP-D3(BJ)": 7.59}, {"member": "WCl5(OH2) (L = OH2, aqua)", "note": "WCl5(OH2)⁺ keeps 1 imaginary mode, of up to 183i cm⁻¹, which pushing the atoms that way didn't remove.", "ωB97M-V": 8.42, "PBE0-D3(BJ)": 8.13, "r²SCAN-D4": 7.91, "B2GP-PLYP-D3(BJ)": 7.97}, {"member": "WCl5(OMe2) (L = OMe2, dimethyl ether)", "note": "ωB97M-V lies 0.31 eV outside the other functionals' range for this value, so the main value is unsure. In smaller compounds of transition metals where it did so, CCSD(T) usually lay towards the others.", "ωB97M-V": 8.27, "PBE0-D3(BJ)": 7.95, "r²SCAN-D4": 7.73, "B2GP-PLYP-D3(BJ)": 7.79}, {"member": "WCl5(thf) (L = thf, tetrahydrofuran)", "note": "ωB97M-V lies 0.33 eV outside the other functionals' range for this value, so the main value is unsure. In smaller compounds of transition metals where it did so, CCSD(T) usually lay towards the others.", "ωB97M-V": 8.12, "PBE0-D3(BJ)": 7.79, "r²SCAN-D4": 7.56, "B2GP-PLYP-D3(BJ)": 7.63}, {"member": "WCl5(SMe2) (L = SMe2, dimethyl sulfide)", "note": "ωB97M-V lies 0.32 eV outside the other functionals' range for this value, so the main value is unsure. In smaller compounds of transition metals where it did so, CCSD(T) usually lay towards the others.", "ωB97M-V": 8.19, "PBE0-D3(BJ)": 7.88, "r²SCAN-D4": 7.66, "B2GP-PLYP-D3(BJ)": 7.73}], "agreement": {"margin": 0.05, "all methods": {"on_each_member's_sign": {"agree": 11, "disagree": 0}, "on_each_pair's_order": {"agree": 46, "disagree": 0, "too_close_to_tell": 9}}, "PBE0-D3(BJ) against ωB97M-V": {"on_each_member's_sign": {"agree": 11, "disagree": 0}, "on_each_pair's_order": {"agree": 47, "disagree": 0, "too_close_to_tell": 8}, "mean_difference": -0.314, "mean_absolute_difference_as_percent_of_the_mean_size": 3.8, "mean_absolute_difference_in_changes_between_members_as_percent_of_their_mean_size": 7.2}, "r²SCAN-D4 against ωB97M-V": {"on_each_member's_sign": {"agree": 11, "disagree": 0}, "on_each_pair's_order": {"agree": 46, "disagree": 0, "too_close_to_tell": 9}, "mean_difference": -0.524, "mean_absolute_difference_as_percent_of_the_mean_size": 6.4, "mean_absolute_difference_in_changes_between_members_as_percent_of_their_mean_size": 13.8}, "B2GP-PLYP-D3(BJ) against ωB97M-V": {"on_each_member's_sign": {"agree": 11, "disagree": 0}, "on_each_pair's_order": {"agree": 46, "disagree": 0, "too_close_to_tell": 9}, "mean_difference": -0.468, "mean_absolute_difference_as_percent_of_the_mean_size": 5.7, "mean_absolute_difference_in_changes_between_members_as_percent_of_their_mean_size": 11.1}}}, {"quantity": "the adiabatic electron affinity, in eV"}, {"quantity": "the peak of the total cross section for ionisation by electrons, in Å²", "methods_and_checks": ["The binary-encounter-Bethe (BEB) model, on PySCF's Hartree–Fock orbitals with its threshold moved to DFT's ionisation energy, or on G₀W₀'s levels from ωB97X-D3(BJ). Both have core potentials beyond Ne. On 1 measured peak cross section of a transition metal's compound, BEB on Hartree–Fock's levels is off by 0.30 Å² (2.0%), but that is too few to judge."], "members": [{"member": "WCl5(C2H4) (L = C2H4, ethylene)", "BEB on Hartree–Fock's levels": 23.7, "BEB on G₀W₀'s levels": 28.0}, {"member": "WCl5(PMe3) (L = PMe3, trimethylphosphine)", "BEB on Hartree–Fock's levels": 30.6, "BEB on G₀W₀'s levels": 36.4}, {"member": "WCl5(AsH3) (L = AsH3, arsine)", "BEB on Hartree–Fock's levels": 23.6, "BEB on G₀W₀'s levels": 28.1}, {"member": "WCl5(NHMe2) (L = NHMe2, dimethylamine)", "BEB on Hartree–Fock's levels": 26.4, "BEB on G₀W₀'s levels": 31.4}, {"member": "WCl5(NMe3) (L = NMe3, trimethylamine)", "BEB on Hartree–Fock's levels": 28.8, "BEB on G₀W₀'s levels": 34.2}, {"member": "WCl5(py) (L = py, pyridine)", "BEB on Hartree–Fock's levels": 30.2, "BEB on G₀W₀'s levels": 36.0}, {"member": "WCl5(NCMe) (L = NCMe, acetonitrile)", "BEB on Hartree–Fock's levels": 25.3, "BEB on G₀W₀'s levels": 29.9}, {"member": "WCl5(OH2) (L = OH2, aqua)", "BEB on Hartree–Fock's levels": 21.1, "BEB on G₀W₀'s levels": 25.0}, {"member": "WCl5(OMe2) (L = OMe2, dimethyl ether)", "BEB on Hartree–Fock's levels": 25.7, "BEB on G₀W₀'s levels": 30.6}, {"member": "WCl5(thf) (L = thf, tetrahydrofuran)", "BEB on Hartree–Fock's levels": 29.6, "BEB on G₀W₀'s levels": 35.2}, {"member": "WCl5(SMe2) (L = SMe2, dimethyl sulfide)", "BEB on Hartree–Fock's levels": 27.8, "BEB on G₀W₀'s levels": 33.0}], "agreement": {"BEB on G₀W₀'s levels against BEB on Hartree–Fock's levels": {"on_each_member's_sign": {"agree": 11, "disagree": 0}, "on_each_pair's_order": {"agree": 54, "disagree": 1}, "mean_difference": 5.0, "mean_absolute_difference_as_percent_of_the_mean_size": 18.8, "mean_absolute_difference_in_changes_between_members_as_percent_of_their_mean_size": 20.6}}}, {"quantity": "the mean static electronic polarisability, in Å³", "methods_and_checks": ["ωB97M-V without its VV10 term, in PySCF, with all electrons in x2c-TZVPPall and diffuse functions. The polarisability is the electronic part alone, from the dipole in small static fields. The check that follows covers only the members that are marked as within it. On 16 measured polarisabilities (of hydrides, halides, three metallocenes and OsO4), ωB97M-V is off by a mean of 0.31 Å³ (3.6%), which passes the limit of 6% that was set beforehand, as do its trends."], "members": [{"member": "WCl5(C2H4) (L = C2H4, ethylene)", "ωB97M-V": 21.8}, {"member": "WCl5(PMe3) (L = PMe3, trimethylphosphine)", "ωB97M-V": 27.4}, {"member": "WCl5(AsH3) (L = AsH3, arsine)", "ωB97M-V": 23.0}, {"member": "WCl5(NHMe2) (L = NHMe2, dimethylamine)", "ωB97M-V": 23.2}, {"member": "WCl5(NMe3) (L = NMe3, trimethylamine)", "ωB97M-V": 24.7}, {"member": "WCl5(py) (L = py, pyridine)", "ωB97M-V": 27.6}, {"member": "WCl5(NCMe) (L = NCMe, acetonitrile)", "ωB97M-V": 23.1}, {"member": "WCl5(OH2) (L = OH2, aqua)", "ωB97M-V": 19.3}, {"member": "WCl5(OMe2) (L = OMe2, dimethyl ether)", "ωB97M-V": 22.6}, {"member": "WCl5(thf) (L = thf, tetrahydrofuran)", "ωB97M-V": 25.5}, {"member": "WCl5(SMe2) (L = SMe2, dimethyl sulfide)", "ωB97M-V": 25.0}]}]}